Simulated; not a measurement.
{"formula": "Li4Sc3US8", "space_group": "R-3m", "property": "magnetic ground state among collinear orders", "method": {"name": "r²SCAN", "program": "dft", "known_error": "On compounds of Ce, Yb and the actinides in our tests, it told rightly whether a magnet has a net moment or is an antiferromagnet in 29 of 41, and gave moments to 30 of 43 that have no magnetic order. Its competing phases and elements may have used any of our builds. Put on one zero, their energies agreed within 0.13 meV per atom in nine of ten, but about one magnetic run in fifty ended in another state."}, "notes": ["The moments are spins alone, and a site's is that within a sphere whose radius is about 0.4 of its atom's shortest bond.", "The values with spin–orbit coupling rest on a further run, with no atom moved and the spins started along c. All the others leave it out. A small change in an actinide's spin doesn't show that the coupling matters little.", "The polarisation is averaged over about 0.1 eV.", "A partly filled 5f shell has several states in r²SCAN, and a calculation can end in one that is up to 0.1 eV per atom above the lowest, with another gap and another ranking of the magnetic orders.", "The moments on uranium are the spins alone, without the orbital moment, which opposes the spin and is usually as large or larger. The real moments on uranium, and their order, may be quite different, or they may vanish.", "r²SCAN can give a metal moments that are too large, or that the real one lacks, and can choose the wrong order."], "caution": "Some of these results are doubtful; see the notes after them.", "values": {"magnetic_order": "ferromagnetic", "kind_of_order_is_decided_in_this_method": false, "net_moment_μB_per_formula_unit": 2.99, "magnetisation_T": 0.12, "site_moments_μB": {"Sc": 0.09, "U": 2.25}, "spin_polarisation_at_fermi_level_percent": 79, "with_spin_orbit": {"sizes_of_spin_moments_μB": {"U": 2.1}, "net_spin_moment_μB_per_formula_unit": 2.85}, "without_it_on_the_same_k_points": {"sizes_of_spin_moments_μB": {"U": 2.25}, "net_spin_moment_μB_per_formula_unit": 2.97}, "list_of_orders": [{"order": "parallel spins", "energy_meV_per_magnetic_atom": 0}, {"order": "spins opposed in all of the U–U pairs at 7.50 Å", "energy_meV_per_magnetic_atom": 1.0}, {"order": "spins opposed in 1/6 of the U–U pairs at 7.50 Å", "energy_meV_per_magnetic_atom": 18.0}, {"order": "spins opposed in 2/3 of the U–U pairs at 7.50 Å", "energy_meV_per_magnetic_atom": 28}]}, "structure": {"cell": {"a": 7.531, "c": 18.35}, "sites": [["Li", "3a", 0, 0, 0], ["Li", "9e", 0.5, 0, 0], ["Sc", "9d", 0.5, 0, 0.5], ["U", "3b", 0, 0, 0.5], ["S", "6c", 0, 0, 0.2459], ["S", "18h", 0.1598, 0.8402, 0.0846]], "relaxed_in": "r²SCAN", "starting_structure": "a calculated one from the Alexandria database"}, "ground_state": {"method": "r²SCAN", "program": "dft", "energy_above_hull_meV_per_atom": 31}, "notes_on_the_results": {"notes": ["By their coarse meshes of k-points, the list's energies can be several meV off.", "The magnetic order is undecided, since the lowest states are too close to rank with confidence. One of them has opposed spins and no net moment, and the values are for another.", "This is the lowest state found from six collinear starts. The list's distances and energies, per U, are from rougher runs with fewer k-points, on the structure relaxed from parallel spins. With the full k-points, and relaxed only where that promised a gain, the best other state lies 1.1 meV per U higher. The list leaves out further states, from +30 up.", "The minority spin has a gap of 2.28 eV, with the Fermi level within 0.05 eV of its upper edge. r²SCAN puts the filled 5f levels of uranium too high and the empty ones too low, which can close a gap, and then makes its magnetic order and spin polarisation unreliable."]}}